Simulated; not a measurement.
{"step": "TiCpCl3* → TiCl3* + (Cp)*", "covered_by": "H*, 24 in the cell, or 17.1 a nm²", "abbreviations": {"Cp": "cyclopentadienyl, C5H5"}, "face": "Al₃Ti(110)", "about": "Part of a network of reactions for the thermal atomic layer deposition of Al3Ti on itself. The slab was cut from the crystal at rev-vdW-DF2's lattice (a = 3.833, c = 8.610 Å), and is 8.1 Å thick, with its lowest 57% of atoms held and Al outermost. In rev-vdW-DF2 it had the lowest surface energy of 23 endings of 9 low-index faces that aren't polar, each in its smallest cell, at chemical potentials midway between those of the film's equilibria with its two neighbouring solids. In rev-vdW-DF2's tests of this slab with Cl, CO and an adatom, a finer k-mesh than the energies' moved an energy of adsorption by up to 0.03 eV (1.9%), a wider cell (where the site was the same) by 0.007 eV (0.5%), and more held layers by 0.07 eV (4.5%), where the percentages are of those energies' mean size.", "method": "Plane-wave PAW DFT in our DFT code. rev-vdW-DF2 made the structures and vibrations, from starts that learned potentials proposed, and r²SCAN+rVV10, optB88-vdW and RPBE are single points on those structures. optB88-vdW is close kin to rev-vdW-DF2, so their agreement shows little. RPBE has no dispersion, so it binds large fragments too weakly, to the slab and to each other. A star marks what is adsorbed. Energies are electronic, with no zero-point energy unless they say so. PET-MAD ran with D3 dispersion. The slab is Al66Ti18, with its lowest 48 atoms held, in a cell of 1.40 nm² by 27.5 Å, with a dipole correction. Its k-mesh is 2×2 shifted for structures and 3×3 shifted for energies, which are extrapolated from a Gaussian smearing of 0.2 eV. Each energy had a search for lower electronic states. rev-vdW-DF2's also tested for a magnet, and the other methods have spin only where it found one. In a bond or a structure the slab's atoms are marked (s) and the layer's (l), and z is from the slab's highest atom under the layer alone. Atoms count as bonded within 1.22 times the sum of their covalent radii plus 0.1 Å, and hollows of different stacking aren't told apart. Wavenumbers are with the slab held still, so by the reduced mass the stretch of a bond to one of its atoms is too low, by up to about half where that atom is much the lighter. The layer is held still too, so the stretch of a heavy atom's bond to one of its light atoms can be several times too low. The layer's copies are spectators, and whatever the equation names is added to them. Every structure has that same count, which stay whole on the slab but are arranged anew, and its energy is taken against the layer alone, as its own search arranged it, which needn't be the lowest way. What is added can squeeze the spectators into the rest of a small cell, which can cost more than on a wide face at this coverage. Only a metal atom that is added, bare or in a complex, may bond to spectators, and not if one of its ligands is their like. Any other bond to one counts as another species, and so as another step. Whether such a layer would form, or last at a process's temperature, isn't tested here. Each reactant and product is at its lowest found, in a cell of its own with the whole layer. But TiCpCl3* was sought by landing the free molecule, so a lower form may lie behind a barrier. A path may pass through such a form, and the values still count from the given one.", "the_layer_alone_in_rev-vdW-DF2": {"copies_by_their_bonds": {"H to 2 Al": 11, "H to 1 Al and 1 Ti": 8, "H to 2 Al and 1 Ti": 5}}, "search": "The learned potential PET-MAD began 64 scans, and refined the lowest. DFT tried 4 of its lowest paths, and a lower one may exist. Moves between sites, of the spectators too, are taken to be faster than the step.", "known_errors": ["Against 15 barriers of small molecules on Ru, Rh, Ir and NiAl, derived from measurements (three are those of functionals that match molecular beams, one of them RPBE), the mean absolute error was 0.41 eV (46% of the mean size) in rev-vdW-DF2, 0.50 (55%) in r²SCAN+rVV10, 0.35 (39%) in optB88-vdW and 0.16 (18%) in RPBE. On average rev-vdW-DF2 put the 7 from the gas 0.56 eV (77%) too low, the 5 splittings on the surface 0.29 eV (31%) too low and the 3 recombinations 0.28 eV (22%) too high. In rev-vdW-DF2, 29 differences between them of over 0.2 eV (0.87 on average) were 58% off, and 86% had the right sign. So rev-vdW-DF2 missed our pass mark (0.2 eV and 25%, with differences under 50% off and 85% right in sign). RPBE met it. Trends between faces are barely tested. No measured case had a halogen, a precursor or a large ligand, or was on Mo or a silicide.", "In all 26 whole reactions that were checked against tabulated enthalpies (of metal halides, carbonyls and RuO₄), all four methods put the way from the gaseous precursor to the film too far uphill, by a mean 1.6 to 1.9 eV a molecule (47% to 57% of the mean size). Their spread doesn't show this error, and how it's shared among the steps is unknown.", "That check is of clean faces. Among spectators only two values were checked, water's binding among O on Ru and CO's barrier to burning among O on Rh (with 0.44 of a layer, against the measured 0.5), and the mean absolute error was 0.18 eV (20% of the mean size) in rev-vdW-DF2, 0.33 (37%) in r²SCAN+rVV10, 0.18 (21%) in optB88-vdW and 0.27 (30%) in RPBE. These are too few for a pass.", "A lower arrangement may exist. A fragment that is no step's reactant has seldom had such a start.", "Of 161 random states and tops on covered faces, a search twice as long from another seed found one lower by over 0.1 eV for 29 (18%), by 1.12 eV at most, and only a higher one for 25. It found one for 1 of the 2 that had none.", "In 14 random cases with no spin in the narrower cells, VASP's r²SCAN+rVV10 gave the saddles' heights over their two ends within 0.008 eV of this program's on average (1.0% of their mean size), and 0.04 eV at worst."], "outcome": "On the lowest proposed path DFT couldn't converge this step's saddle, so the barrier is only an estimate, which may be too high or too low. The top is no stationary point: DFT relaxed it with its reacting coordinates held where PET-MAD's path was highest, and with springs on any other bond within the adsorbate that was about to part. Its distances from the slab were held too, as a first relaxation slid away from that point or was otherwise unsound. ", "in_rev-vdW-DF2": {"apart": {"TiCpCl3*": "Cl to 1 Al (×3); Ti to a spectator's H"}, "at_the_top": {"bonds_to_the_slab_Å": {"Cl12–Al(s)": [2.25], "Cl13–Al(s)": [2.41], "Cl14–Al(s)": [2.33]}, "own_bonds_Å": {"Ti1–C2": 2.4, "Ti1–C4": 2.28, "C2–C4": 1.43, "C4–C6": 1.42, "C6–C8": 1.41, "C2–C10": 1.41, "C8–C10": 1.4, "Ti1–Cl12": 2.59, "Ti1–Cl13": 2.44, "Ti1–Cl14": 2.54}, "bader_charge_e": -1.1, "bader_charges_e": {"Ti1": 1.58, "C2": -0.18, "C6": -0.08, "C8": -0.06, "C10": -0.07, "Cl12": -0.81, "Cl13": -0.76, "Cl14": -0.74}, "work_function_eV": {"the_layer_alone": 4.11, "with_it": 4.03}, "moment_of_the_cell_μB": 1.03, "wavenumbers_cm-1": "86i 51 56 66 73 113 127 133 142 165 170 182 199 229 233 264 277 345 578 590 757 759 772 820 823 852 896 999 1013 1046 1058 1135 1245 1341 1363 1428 1438 3115 3118 3130 3135 3144", "to_the_nearest_spectators_Å": ["Ti1–H(l) 1.75", "H9–H(l) 2.14", "Cl14–H(l) 2.63"]}}, "notes": ["The clean face's top is no saddle.", "The two faces' tops are bound in unlike ways, so their difference includes a change of path.", "In RPBE the reactant lies above the free molecule at this structure, so barriers and rates from that state mean little there."], "doubts": ["The barrier to getting through the layer from the gas has no estimate here, and may be what limits this step.", "Some of these results are doubtful; see the notes after them."], "notes_on_the_results": {"doubts": ["TiCpCl3* on the clean face has a moment in r²SCAN+rVV10 that differs from rev-vdW-DF2's by over 2 μB, so that energy may include the slab's own magnetism.", "The clean face's top has a moment in r²SCAN+rVV10 that differs from rev-vdW-DF2's by over 2 μB, so that energy may include the slab's own magnetism."]}, "run_times": ["a search for a fragment's layers with the learned potential PET-MAD (117 atoms): 3,284 s on 16 vCPUs (AMD EPYC).", "anneals by molecular dynamics, and relaxations with a learned potential, and not DFT (108 atoms): 107 s on one shared H100.", "relaxations with a learned potential, and not DFT (108 atoms): 2 s on one shared H100.", "rev-vdW-DF2 relaxation of a slab in our DFT code, 5 runs (108 atoms): 65 to 115 s each on 16 vCPUs (AMD EPYC, Intel Xeon).", "rev-vdW-DF2 single point on a slab in our DFT code, with a search for lower electronic states, 3 runs (108 atoms): 59 to 300 s each on 16 vCPUs (AMD EPYC, Intel Xeon).", "a search for a fragment's poses with the learned potential PET-MAD (98 atoms): 446 s on 16 vCPUs (AMD EPYC).", "a search for a step's saddles with the learned potential PET-MAD, 2 runs (98 to 122 atoms): 4,908 to 6,209 s each on 16 vCPUs (Intel Xeon).", "a search for a fragment's poses among spectators with the learned potential PET-MAD (122 atoms): 615 s on 16 vCPUs (Intel Xeon).", "rev-vdW-DF2 search for a saddle and its ends in our DFT code, with the learned potential PET-MAD choosing the steps (122 atoms): 12,493 s on 16 vCPUs (Intel Xeon).", "r²SCAN+rVV10 single point on a slab in our DFT code, with a search for lower electronic states (108 atoms): 124 s on 16 vCPUs (AMD EPYC).", "optB88-vdW single point on a slab in our DFT code, with a search for lower electronic states (108 atoms): 44 s on 16 vCPUs (AMD EPYC).", "RPBE single point on a slab in our DFT code, with a search for lower electronic states (108 atoms): 29 s on 16 vCPUs (AMD EPYC).", "rev-vdW-DF2 relaxation of a held top in our DFT code, with the learned potential PET-MAD choosing the steps (122 atoms): 215 s on 16 vCPUs (Intel Xeon).", "rev-vdW-DF2 single point on a slab in our DFT code, with a search for lower electronic states (122 atoms): 183 s on 32 vCPUs (Intel Xeon).", "r²SCAN+rVV10 single point on a slab in our DFT code, with a search for lower electronic states (122 atoms): 516 s on 32 vCPUs (Intel Xeon).", "optB88-vdW single point on a slab in our DFT code, with a search for lower electronic states (122 atoms): 148 s on 32 vCPUs (Intel Xeon).", "RPBE single point on a slab in our DFT code, with a search for lower electronic states (122 atoms): 258 s on 32 vCPUs (Intel Xeon).", "rev-vdW-DF2 force constants of an adsorbate by finite differences in our DFT code, 3 runs (122 atoms): 1,152 to 1,635 s each on 16 vCPUs (Intel Xeon)."]}